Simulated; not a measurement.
{"material": "amorphous Al₆₉B₂₃Si₈ oxide", "family": "silicate glasses and oxynitrides", "design": {"base": "Al", "second": "B", "second_percent": 23, "third": "Si", "third_percent": 8, "fourth": null, "fourth_percent": 0, "nitrogen": 0}, "nominal_atomic_percent": {"Al": 27.17, "B": 9.06, "O": 60.63, "Si": 3.15}, "method": "One cell of this glass, which learned potentials quenched from the melt and DFT then relaxed. One cell's values scatter about the glass's. Springs kept the hot anions from pairing. So fast a quench leaves more disorder than a real glass has, and the composition may really crystallise or unmix. VASP then calculated the cells in r²SCAN+rVV10 at one k-point, without spin. A cell counts as relaxed if no force is over 0.15 eV/Å. A learned potential proposes how the ions follow a strain or a field, and directions in which it slides are pinned. That can leave one cell's modulus a fifth too high. The moduli are Voigt's averages, an upper bound. Neighbours are counted within 1.32 times the cation's usual distance to its three nearest anions, and their means are over the cations. The mean bond length averages each kind of bond's median. The formation energy is from the elements' crystals and molecules, whose runs had their own cutoff and k-meshes, with no correction. The electrons' responses are plain r²SCAN's. The spectrum is of independent electrons on a finer mesh, with the empty bands raised by HSE06's shift. Tauc's line is fitted where α is 30,000 to 200,000 per cm, and no gap is given where it ends well below the cells' lowest transitions. The index is at 633 nm, from ε∞ in a finite field, with that spectrum's dispersion.", "check_against_measurements": {"summary": "Against measurements on dense films and bulk glasses of oxides and oxynitrides, this method's mean error, and its root-mean-square error in a change, were: density 1% low and 5% (45 cases); Young's modulus 18% low and 21% (29 cases); index 1% high and 3% (34 cases); dielectric constant κ 3% low and 37% (76 cases); Tauc gap 13% low and 23% (31 cases, and 1 with no value). Over amorphous materials of all sorts, they were 1% high and 2% for 50 bond lengths, and 1% high and 13% for 53 coordination numbers. No formation energy or thermal conductivity was compared.", "properties": {"density": {"bar": "met", "least_change_taken_as_resolved": "12%"}, "Young's modulus": {"bar": "missed, with an error in a change of 21% (23% among films), against a bar of 11% and 64% for predicting no change", "least_change_taken_as_resolved": "26%"}, "refractive index": {"bar": "missed, with an error in a change of 4.1% among films, against a bar of 3.5% and 19% for predicting no change", "least_change_taken_as_resolved": "7%"}, "dielectric constant κ": {"bar": "missed, with an error in a change of 37% (45% among films), against a bar of 15% and 90% for predicting no change", "least_change_taken_as_resolved": "57%"}, "Tauc gap": {"bar": "missed, with an error in a change of 23%, against a bar of 9% and 39% for predicting no change", "least_change_taken_as_resolved": "26%"}, "mean bond length": {"bar": "missed, with an error in a change of 2.7% among films, against a bar of 2% and 22% for predicting no change", "least_change_taken_as_resolved": "4%"}, "mean coordination number": {"bar": "missed, with an error in a change of 13% (15% among films), against a bar of 10% and 69% for predicting no change", "least_change_taken_as_resolved": "17%"}}}, "atoms_in_the_cell": {"Al": 27, "B": 9, "O": 62, "Si": 4}, "density_g_per_cm3": 2.859, "youngs_modulus_gpa": 122.937, "mean_coordination": 4.325, "mean_bond_length_angstrom": 1.735, "formation_energy_ev_per_atom": -3.008, "bulk_modulus_gpa": 87.42, "shear_modulus_gpa": 48.568, "failures": [], "structure_from_the_learned_potential": {"cubic_cell_side_angstrom": 10.417, "positions_angstrom": {"Al": [[0.331, 6.401, 8.204], [1.741, 6.463, 5.302], [8.028, 4.897, 8.298], [5.889, 7.116, 8.718], [1.546, 3.86, 3.747], [8.41, 5.929, 5.288], [9.864, 2.578, 1.812], [4.188, 8.393, 6.309], [3.208, 6.348, 2.529], [6.493, 3.786, 4.466], [2.845, 9.365, 1.813], [5.043, 6.227, 4.723], [9.168, 2.694, 4.851], [7.112, 3.659, 0.661], [3.939, 3.535, 0.774], [6.892, 8.999, 6.09], [2.57, 0.116, 7.282], [5.665, 8.409, 3.075], [2.857, 3.061, 8.306], [0.268, 1.432, 7.424], [0.197, 4.053, 6.591], [5.198, 1.945, 6.862], [3.083, 5.816, 9.758], [1.61, 1.42, 10.209], [8.928, 2.102, 9.816], [8.203, 9.492, 1.114], [1.76, 9.966, 4.766]], "B": [[10.375, 7.669, 4.352], [5.367, 4.168, 8.788], [7.136, 0.856, 5.423], [9.853, 0.453, 3.075], [8.787, 10.016, 8.701], [4.077, 3.446, 4.629], [9.01, 8.216, 7.058], [8.499, 7.66, 2.748], [5.485, 9.85, 0.663]], "O": [[4.774, 9.382, 1.813], [4.595, 4.571, 4.044], [3.583, 6.811, 5.695], [9.414, 1.787, 3.359], [3.286, 9.776, 5.753], [2.893, 0.223, 3.394], [4.251, 7.148, 9.439], [9.43, 0.019, 1.872], [1.126, 0.417, 6.268], [8.093, 6.379, 3.301], [6.983, 7.468, 9.999], [3.893, 4.561, 8.648], [8.345, 9.359, 7.522], [3.343, 5.235, 1.042], [0.101, 2.212, 0.157], [6.697, 10.347, 0.74], [7.391, 2.149, 5.013], [2.495, 8.718, 0.171], [6.861, 3.916, 2.587], [1.377, 2.614, 2.468], [2.848, 2.959, 4.549], [8.17, 7.6, 6.133], [7.813, 5.327, 0.957], [3.575, 1.65, 7.449], [5.726, 3.108, 8.001], [6.186, 0.563, 6.44], [6.539, 5.497, 5.356], [3.199, 8.959, 7.961], [7.348, 8.554, 2.565], [9.184, 0.925, 8.516], [6.276, 5.374, 8.479], [8.073, 3.524, 9.312], [1.153, 8.177, 4.905], [8.976, 7.603, 1.275], [8.351, 4.278, 4.384], [0.309, 3.693, 4.884], [0.423, 10.412, 3.784], [1.204, 5.582, 6.798], [4.836, 9.721, 9.86], [10.206, 7.885, 7.497], [9.078, 6.118, 9.221], [1.192, 3.086, 7.745], [9.549, 2.476, 6.56], [9.718, 4.28, 2.236], [5.094, 2.825, 5.326], [10.172, 6.396, 4.824], [1.478, 6.136, 9.422], [1.469, 0.656, 8.673], [4.902, 6.806, 3.02], [5.6, 8.364, 4.893], [5.724, 8.175, 7.322], [7.742, 10.167, 4.991], [2.529, 7.91, 2.633], [9.028, 5.06, 6.88], [3.976, 2.438, 2.111], [9.541, 8.251, 3.494], [2.127, 5.527, 3.739], [2.821, 2.729, 10.045], [5.494, 3.813, 10.33], [2.287, 0.602, 1.165], [8.83, 9.439, 9.86], [8.192, 2.302, 0.981]], "Si": [[8.27, 4.847, 2.695], [2.67, 1.556, 2.492], [3.608, 8.707, 9.5], [8.27, 6.682, 0.138]]}}, "structure_relaxed_by_dft": {"cubic_cell_side_angstrom": 10.388, "positions_angstrom": {"Al": [[0.34, 6.415, 8.213], [1.73, 6.431, 5.307], [7.988, 4.889, 8.256], [5.858, 7.116, 8.74], [1.385, 3.917, 3.597], [8.382, 5.902, 5.269], [9.875, 2.563, 1.785], [4.176, 8.355, 6.312], [3.203, 6.33, 2.521], [6.478, 3.743, 4.439], [2.831, 9.399, 1.852], [5.016, 6.186, 4.711], [9.158, 2.673, 4.854], [7.087, 3.659, 0.66], [3.949, 3.509, 0.76], [6.86, 8.979, 6.092], [2.559, 0.104, 7.278], [5.643, 8.386, 3.07], [2.844, 3.05, 8.287], [0.269, 1.418, 7.429], [0.187, 4.042, 6.603], [5.158, 1.933, 6.783], [3.071, 5.798, 9.747], [1.626, 1.398, 10.232], [8.896, 2.108, 9.781], [8.182, 9.475, 1.112], [1.779, 9.934, 4.764]], "B": [[10.354, 7.654, 4.359], [5.346, 4.173, 8.718], [7.118, 0.842, 5.399], [9.855, 0.446, 3.053], [8.744, 9.962, 8.683], [4.029, 3.367, 4.46], [8.971, 8.18, 7.031], [8.482, 7.65, 2.756], [5.473, 9.852, 0.668]], "O": [[4.772, 9.377, 1.82], [4.508, 4.559, 4.021], [3.568, 6.771, 5.688], [9.411, 1.781, 3.357], [3.293, 9.746, 5.764], [2.923, 0.235, 3.441], [4.225, 7.143, 9.468], [9.431, 0.038, 1.835], [1.117, 0.41, 6.256], [8.078, 6.361, 3.316], [6.946, 7.418, 10.039], [3.864, 4.563, 8.609], [8.287, 9.317, 7.5], [3.345, 5.207, 1.047], [0.105, 2.217, 0.112], [6.692, 10.351, 0.728], [7.366, 2.148, 5.01], [2.447, 8.777, 0.197], [6.842, 3.917, 2.58], [1.339, 2.638, 2.36], [2.801, 2.842, 4.211], [8.129, 7.557, 6.11], [7.87, 5.285, 0.974], [3.548, 1.654, 7.404], [5.695, 3.144, 7.874], [6.156, 0.538, 6.41], [6.501, 5.429, 5.328], [3.171, 8.91, 7.956], [7.324, 8.532, 2.543], [9.147, 0.901, 8.51], [6.25, 5.385, 8.45], [8.031, 3.52, 9.274], [1.166, 8.154, 4.912], [8.99, 7.573, 1.298], [8.348, 4.25, 4.37], [0.348, 3.656, 4.908], [0.466, 10.374, 3.748], [1.192, 5.573, 6.816], [4.817, 9.707, 9.835], [10.175, 7.877, 7.473], [9.051, 6.114, 9.183], [1.181, 3.08, 7.74], [9.506, 2.457, 6.567], [9.777, 4.277, 2.298], [5.012, 2.72, 5.185], [10.155, 6.371, 4.82], [1.466, 6.152, 9.446], [1.479, 0.649, 8.675], [4.903, 6.773, 3.01], [5.582, 8.331, 4.888], [5.699, 8.153, 7.329], [7.734, 10.128, 4.972], [2.548, 7.902, 2.628], [8.987, 5.035, 6.843], [4.049, 2.411, 2.073], [9.499, 8.252, 3.529], [2.093, 5.52, 3.722], [2.829, 2.708, 10.012], [5.489, 3.796, 10.259], [2.303, 0.655, 1.251], [8.789, 9.355, 9.83], [8.192, 2.33, 0.993]], "Si": [[8.282, 4.831, 2.701], [2.704, 1.645, 2.623], [3.568, 8.7, 9.508], [8.275, 6.666, 0.157]]}}, "run_times": ["melt and quench on the learned potential PET-MAD-S 1.6 (with VASP's single points, to correct its pressure), 6 runs (99 to 102 atoms): 2,463 to 5,593 s each on 4 vCPUs (AMD EPYC, Intel Xeon).", "r²SCAN+rVV10 relaxation in VASP, 6 runs (99 to 102 atoms): 237 to 796 s each on 16 vCPUs (AMD EPYC).", "r²SCAN response to a field in VASP, 4 runs (99 atoms): 304 to 1,017 s each on 16 vCPUs (AMD EPYC, Intel Xeon).", "r²SCAN+rVV10 force constants in VASP, 4 runs (99 atoms): 313 to 527 s each on 16 vCPUs (Intel Xeon).", "r²SCAN+rVV10 elastic constants in VASP, 6 runs (99 to 102 atoms): 654 to 936 s each on 16 vCPUs (AMD EPYC, Intel Xeon).", "HSE06 levels in VASP, 4 runs (99 atoms): 71 to 136 s each on 16 vCPUs (AMD EPYC, Intel Xeon).", "r²SCAN optical spectrum in VASP, 4 runs (99 atoms): 184 to 662 s each on 16 vCPUs (AMD EPYC, Intel Xeon)."]}